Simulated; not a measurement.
{"formula": "GdCu2O4", "space_group": "C2/c", "property": "surface energy and band edges", "of": {"face": "(1 1 0)", "terminations": ["O, with O at 0.91 Å and 3 Cu at 1.03 Å beneath it as cut", "O, with GdO at 0.18 Å beneath it as cut"]}, "method": {"name": "r²SCAN on a slab", "program": "dft"}, "notes": ["Those differ slightly, which adds to the error of any difference between the runs, and can by itself fail a check.", "The cut breaks 12.6 Gd–O (2.40 to 2.42 Å) and 6.3 Cu–O (1.92 to 1.94 Å) bonds per nm², for the two new faces together.", "The slab's two sides differ, so its energy and stress are their means, and any pair of numbers is in the order of the terminations.", "The slab is bare and stoichiometric. A learned potential (PET-OMat, with Tb for Gd) chose its cut.", "The remaining notes are on the crystal's structure and ground state.", "r²SCAN can choose the wrong magnetic order, or give one to a crystal that really has none."], "caution": "Some of these results are doubtful; see the notes after them.", "values": {"mean_surface_energy_J_per_m2": null, "ionisation_energy_eV": null, "electron_affinity_eV": null}, "structure": {"cell": {"a": 7.926, "b": 9.613, "c": 5.656, "beta": 133.74}, "sites": [["Gd", "4e", 0, 0.3754, 0.25], ["Cu", "4a", 0, 0, 0], ["Cu", "4c", 0.25, 0.25, 0], ["O", "8f", 0.1526, 0.178, 0.1901], ["O", "8f", 0.2145, 0.4244, 0.1019]], "relaxed_in": "r²SCAN", "starting_structure": "a calculated one from the Materials Project", "slab": {"atoms": 70, "thickness_A": 24.6, "surface_cell": {"a": 5.66, "b": 6.23, "gamma": 63.9}}}, "ground_state": {"method": "r²SCAN", "program": "dft", "energy_above_hull_meV_per_atom": 0, "magnetic_order": "antiferromagnetic"}, "notes_on_the_results": {"notes": ["As cut, the slab has an electric field inside, from a polar cut or from charge that passes between its sides, and it wasn't relaxed. Another termination of this face needn't have one. Such a field tilts a slab's levels, and makes its energy depend on its thickness. So its figures are unreliable, and none is given as a value.", "The remaining notes are on the crystal's structure and ground state.", "Without a U, the gap in r²SCAN of a compound with moments on an open d shell can be several times too narrow."], "on_the_method": {"known_error": "None applies, since it gives no value."}}, "run_times": {"this_property": ["The learned potential PET-OMat, first guess at the structure, which DFT may not use (14 atoms): 14 s on 4 vCPUs (AMD EPYC).", "The learned potential PET-OMat, screening and relaxations of candidate slabs, 3 runs (at most 96 atoms): from 2.4 min to 5.8 min (both of those: 1 face) on 16 vCPUs, summing to 14 min.", "r²SCAN single point, 18 runs (spin-polarised): from 31 s (14 atoms, 175 k-points) to 18 min (112 atoms, 15 k-points, cell with vacuum) on 16 vCPUs, summing to 88 min.", "r²SCAN single point, 3 runs (70 atoms, 90 k-points, spin-polarised, cell with vacuum): 8.1 to 13 min each on 32 vCPUs (AMD EPYC), summing to 30 min.", "r²SCAN relaxation in a fixed cell, 7 runs (spin-polarised, cell with vacuum): from 2.1 min (42 atoms, 16 k-points, 6 steps) to 11 min (112 atoms, 12 k-points, 5 steps) on 16 vCPUs (AMD EPYC), summing to 46 min.", "r²SCAN single point with band energies, 3 runs (spin-polarised): from 40 s (14 atoms, 5×5×5 k-mesh, bands at 1 k-point) to 14 min (112 atoms, 15 k-points, bands at 17 k-points, cell with vacuum) on 16 vCPUs (AMD EPYC), summing to 27 min.", "r²SCAN single point with band energies (14 atoms, 48 k-points, bands at 1 k-point, spin-polarised): 31 s on 4 vCPUs (AMD EPYC).", "r²SCAN single point with band energies (70 atoms, 90 k-points, bands at 29 k-points, spin-polarised, cell with vacuum): 8.8 min on 32 vCPUs (AMD EPYC).", "HSE06 single point with band energies (14 atoms, 48 k-points, bands at 3 k-points, spin-polarised): 85 s on 16 vCPUs (AMD EPYC).", "HSE06 single point, with its SCF unconverged, 2 runs (70 atoms, 6 k-points, spin-polarised, cell with vacuum): 23 to 25 min each on 32 vCPUs (AMD EPYC).", "HSE06 single point, with its SCF unconverged (42 atoms, 16 k-points, spin-polarised, cell with vacuum): 13 min on 16 vCPUs (AMD EPYC).", "HSE06 single point, 2 runs (70 atoms, 6 k-points, spin-polarised, cell with vacuum): 1.9 h each on 32 vCPUs (AMD EPYC).", "r²SCAN single point (70 atoms, 90 k-points, spin-polarised, cell with vacuum): 48 min on 32 vCPUs (AMD EPYC).", "HSE06 single point, unfinished (42 atoms, 16 k-points, spin-polarised, cell with vacuum): 20 h on 16 vCPUs (AMD EPYC).", "r²SCAN relaxation in a fixed cell, 2 runs (84 atoms, spin-polarised, cell with vacuum, 7 steps): 6.6 min (12 k-points) and 11 min (24 k-points) on 16 vCPUs (AMD EPYC).", "r²SCAN relaxation in a fixed cell (140 atoms, 24 k-points, spin-polarised, cell with vacuum, 4 steps): 11 min on 32 vCPUs (AMD EPYC).", "r²SCAN single point, 3 runs (spin-polarised): from 1.9 min (84 atoms, 8 k-points, cell with vacuum) to 12 min (84 atoms, 54 k-points, cell with vacuum) on 16 vCPUs (AMD EPYC), summing to 21 min.", "r²SCAN single point (140 atoms, 54 k-points, spin-polarised, cell with vacuum): 24 min on 32 vCPUs (Intel Xeon).", "HSE06 single point (84 atoms, 8 k-points, spin-polarised, cell with vacuum): 15 min on 32 vCPUs (AMD EPYC).", "Together these used 599 vCPU-hours.", "These runs were for 6 cuts of its faces together."]}}